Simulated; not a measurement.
{"formula": "Sc2Hf3N4", "space_group": "P-3m1", "property": "Raman spectrum", "method": {"name": "harmonic modes at Γ, from force constants by perturbation theory in r²SCAN", "program": "The DFT code, with our own scripts for the modes and their symmetries", "known_error": "In our tests on 8 metals, half of 23 measured Raman lines were met within 2.1%, but three were 13 to 15% off."}, "notes": ["Only a few kinds of bond are examined in naming a mode's motion, so it may also stretch others.", "The lines' areas aren't calculated.", "The k-points can move a metal's low modes far: in our tests a denser mesh raised one by half in one metal, and made a large imaginary one real in another.", "The values leave out spin–orbit coupling."], "caution": "Some of these results are doubtful; see the notes after them.", "structure": {"cell": {"a": 3.199, "c": 12.966}, "sites": [["Sc", "2d", "1/3", "2/3", 0.2038], ["Hf", "1a", 0, 0, 0], ["Hf", "2d", "1/3", "2/3", 0.5992], ["N", "2c", 0, 0, 0.3006], ["N", "2d", "1/3", "2/3", 0.9038]], "relaxed_in": "r²SCAN", "starting_structure": "a calculated one from the Alexandria database"}, "values": {"lines_allowed_by_symmetry": 8, "strongest_line_cm-1": null, "strongest_line_percent_of_area": null, "strongest_line_efficiency_1e-9_per_cm_per_sr": null, "total_efficiency_1e-9_per_cm_per_sr": null, "lines": [{"frequency_cm-1": 76, "symmetry": "Eg", "kinetic_energy_and_motion": "Hf 88%"}, {"frequency_cm-1": 130, "symmetry": "A1g", "kinetic_energy_and_motion": "Hf 93%"}, {"frequency_cm-1": 186, "symmetry": "Eg", "kinetic_energy_and_motion": "Sc 81%"}, {"frequency_cm-1": 288, "symmetry": "A1g", "kinetic_energy_and_motion": "Sc 84%"}, {"frequency_cm-1": 411, "symmetry": "A1g", "kinetic_energy_and_motion": "N 91%; stretches Sc–N and Hf–N"}, {"frequency_cm-1": 480, "symmetry": "Eg", "kinetic_energy_and_motion": "N 92%; stretches Sc–N and Hf–N"}, {"frequency_cm-1": 497, "symmetry": "Eg", "kinetic_energy_and_motion": "N 96%; stretches Hf–N and Sc–N"}, {"frequency_cm-1": 584, "symmetry": "A1g", "kinetic_energy_and_motion": "N 100%; stretches Hf–N and Sc–N"}], "optical_modes_by_where_symmetry_allows_them": {"Raman": "4A1g + 4Eg", "infrared": "4A2u + 4Eu"}}, "ground_state": {"method": "r²SCAN", "program": "dft", "energy_above_hull_meV_per_atom": 11, "magnetic_order": "none"}, "notes_on_the_results": {"notes": ["In r²SCAN the crystal has no gap, so any laser would be in resonance.", "A separate calculation of its harmonic spectrum, by frozen waves, found no imaginary mode at its own wavevectors."]}, "run_times": {"this_property": ["r²SCAN DFPT Γ-point phonons with their ground state (9 atoms, 972 k-points): 9.1 min on 16 vCPUs (AMD EPYC)."]}}